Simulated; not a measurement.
{"formula": "Ba2Ir3As4", "space_group": "Fmmm", "property": "plasma frequency and Fermi velocity", "method": {"name": "r²SCAN", "program": "The DFT code and BoltzTraP2 26.3.1", "known_error": "In our tests on 28 metals, its plasma frequencies missed the measured ones by 13% in the median and were mostly too high, most of all in the magnets Fe and FeSn, at 1.7 and 2.6 times the measured."}, "notes": ["BoltzTraP2 interpolated the bands from 1152 irreducible k-points. The sums over the Fermi surface are at 300 K, without spin–orbit coupling. The plasma frequency is Drude's, unscreened. All electrons are taken to have one mean free path λ, which isn't calculated. Correlations that make electrons heavier are left out."], "structure": {"cell": {"a": 5.91, "b": 10.12, "c": 14.246}, "sites": [["Ba", "8i", 0, 0, 0.3576], ["Ir", "4a", 0, 0, 0], ["Ir", "8e", 0.25, 0.25, 0], ["As", "16m", 0, 0.1649, 0.1267]], "relaxed_in": "r²SCAN", "starting_structure": "a calculated one from the Alexandria database"}, "values": {"plasma_frequency_eV": 1.71, "rms_fermi_velocity_1e5_m_per_s": 1.92, "resistivity_times_mean_free_path_1e-16_ohm_m2": 34.2, "lowest_plasma_frequency_eV": 1.36, "highest_plasma_frequency_eV": 2.08, "resistivity_times_mean_free_path_along_best_axis_1e-16_ohm_m2": 24.1, "resistivity_times_mean_free_path_along_worst_axis_1e-16_ohm_m2": 48.9}, "ground_state": {"method": "r²SCAN", "program": "dft", "energy_above_hull_meV_per_atom": 80, "magnetic_order": "none"}, "notes_on_the_results": {"notes": ["The plasma frequency is 2.08 eV along a, 1.61 along c and 1.36 along b, with a root mean square of 1.71. On their own k-mesh, these sums have 0.72 states per eV and atom at the Fermi level.", "The resistivity times λ is 24.1 × 10⁻¹⁶ Ω m² along a, 39.1 along c and 48.9 along b, with a harmonic mean of 34.2."]}, "run_times": {"this_property": ["r²SCAN single point with band energies, 7 runs (9 atoms, 245 k-points): from 8 s (bands at 77 k-points) to 34 s (bands at 1,152 k-points) on 16 vCPUs (AMD EPYC), summing to 1.9 min.", "BoltzTraP2, band interpolation and Boltzmann transport, 4 runs (9 atoms, 3 bands): from 2 s (77 irreducible k-points) to 7 s (1,152 irreducible k-points) on 4 vCPUs (AMD EPYC), summing to 14 s.", "Together these used 31 vCPU-minutes."]}}